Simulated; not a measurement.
{"formula": "V2O2(CN2)", "space_group": "P-3m1", "property": "band gap and magnetic moments under pressure", "method": {"name": "r²SCAN, from cells of slightly less and more volume with the shape and atoms relaxed, at 0 K", "program": "dft", "known_error": "In our tests of r²SCAN on nine mostly stiff crystals without moments, the gap's dE/d ln V was on average 1.0 eV from the measured one and its dE/dP 7 meV per GPa, though a soft crystal's error per GPa can be many times that, and those tests say nothing of a magnet's slopes."}, "notes": ["The remaining notes are on the crystal's structure and ground state.", "r²SCAN can choose the wrong magnetic order, or give one to a crystal that really has none."], "caution": "Some of these results are doubtful; see the notes after them.", "values": {"gap_slope_with_pressure_meV_per_GPa": -11.0, "gap_slope_with_log_volume_eV": 1.95, "least_direct_gap_slope_with_log_volume_eV": 0.44, "log_moment_slope_with_log_volume": 0.18, "hydrostatic_bulk_modulus_GPa": 177}, "structure": {"cell": {"a": 3.264, "c": 7.698}, "sites": [["V", "2d", "1/3", "2/3", 0.3273], ["C", "1a", 0, 0, 0], ["O", "2d", "1/3", "2/3", 0.597], ["N", "2c", 0, 0, 0.159]], "relaxed_in": "r²SCAN", "starting_structure": "a calculated one from the Alexandria database"}, "ground_state": {"method": "r²SCAN", "program": "dft", "energy_above_hull_meV_per_atom": 124, "band_gap_eV": 0.85, "magnetic_order": "ferromagnetic"}, "notes_on_the_results": {"notes": ["With 2% less and more volume (steps of 0.02 in ln V), and the shape and atoms relaxed, in the same magnetic order, the pressure changes by +3.70 and −3.39 GPa, which is a bulk modulus of 177 GPa. Each 1% of volume changes a by 0.41% and c by 0.19%.", "The r²SCAN gap changes by −39 meV when squeezed and by +39 meV when stretched, so dE/d ln V is 1.95 eV and dE/dP is −11.0 meV per GPa.", "The least direct gap changes by −10 meV when squeezed and by +8 meV when stretched, so its dE/d ln V is 0.44 eV and its dE/dP is −2.5 meV per GPa.", "The integral of the spin density's size, which is 0.60 μB per atom, changes by −0.35% when squeezed and by +0.37% when stretched, so d ln m/d ln V is 0.18. The net moment doesn't change.", "A slope of under 1 eV in the volume is within the method's error, so even its sign is unsure.", "The remaining notes are on the crystal's structure and ground state.", "Without a U, the gap in r²SCAN of a compound with moments on an open d shell can be several times too narrow."]}, "run_times": {"this_property": ["r²SCAN relaxation in a fixed cell, 5 runs (7 atoms, 576 k-points, spin-polarised): from 6 s (1 step) to 9 s (4 steps) on 16 vCPUs (AMD EPYC), summing to 36 s.", "r²SCAN single point with band energies, 3 runs (7 atoms, 576 k-points, bands at 55 k-points, spin-polarised): 12 to 13 s each on 4 vCPUs (AMD EPYC), summing to 38 s.", "Together these used 12 vCPU-minutes."]}}